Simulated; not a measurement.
{"formula": "K2Tm(CO3)(PO4)", "space_group": "P2_1/m", "property": "relaxed structure and formation energy", "method": {"name": "r²SCAN", "program": "our DFT code", "known_error": "On compounds of trivalent lanthanides with 4f in the core in our tests, it missed measured volumes by 1.5% and five formation enthalpies by 0.1 eV per atom on average. Its competing phases and elements may have used any of our builds. Put on one zero, their energies agreed within 0.13 meV per atom in nine of ten, but about one magnetic run in fifty ended in another state."}, "notes": ["The hull is built from a list of measured and predicted phases of these elements, in the same method. Most of those were relaxed by a learned potential and then loosely by DFT, which in a few left the potential's cell as it was.", "A label such as O1 counts that element's sites, in the structure's order.", "Our list of phases has no other structure of this formula, so none was compared.", "Tm is calculated as trivalent, with its 4f electrons held in the core, so their moment and levels are left out. Its PAW file is pslibrary's, regenerated with an added f projector that was set by agreement with VASP.", "Holding 4f in the core leaves false steps in formation energy from one lanthanide to the next. In our tests against measurement, and relative to La₂O₃, the sesquioxides in plain r²SCAN are bound too weakly by 0.4 eV for each Pr, 0.25 for Nd and 0.1 for Sm, and too strongly by up to 0.1 for Tb to Er and 0.2 for Tm. Gd's and Lu's, with 4f in the valence, are 0.15 and 0.2 too weak on that scale. The steps are smaller in alloys. The energy above the hull mostly cancels these steps. A frozen 4f shell overstates the lanthanides' contraction. In our r²SCAN tests against measured cells, insulators' volumes were typically 2% too large with Pr or Nd and 1 to 2% too small with Dy to Tm, against 0.5% too large with Y, La or Lu. Tm's empty 4f level may really lie below the conduction band, and narrow the gap.", "The gap in r²SCAN is usually too narrow, unless a real 4f level lies inside it."], "values": {"formation_energy_eV_per_atom": -2.587, "energy_above_hull_meV_per_atom": 46, "band_gap_eV": 5.14, "gap_is_direct": false, "least_direct_gap_eV": 5.2, "density_g_per_cm3": 3.39, "volume_Å3_per_atom": 16.39, "magnetic_order_without_4f_moments": "none", "dimensions_of_bonding": 3, "is_polar": false, "nearest_neighbours_Å": {"C–O": 1.24, "P–O": 1.54, "Tm–O": 2.19, "K–O": 2.58}, "neighbours": {"K": "7 O (6 at 2.58 to 3.00 and 1 at 3.36 Å) and 1 K at 3.22 Å [1 more O at 3.94 Å]", "Tm": "6 O at 2.19 to 2.29 Å", "C": "3 O (1 at 1.24, 1 at 1.30 and 1 at 1.32 Å)", "P": "4 O (2 at 1.54 and 2 at 1.55 Å)", "O1 and O3": "1 C at 1.30 to 1.32 Å, 1 Tm at 2.22 to 2.29 Å and 2 K at 2.58 to 2.62 Å", "O2": "1 C at 1.24 Å and 2 K at 2.58 Å", "O4 and O5": "1 P at 1.55 Å, 1 Tm at 2.19 Å and 2 K at 2.82 to 3.00 Å", "O6": "1 P at 1.54 Å, 1 Tm at 2.23 Å and 2 K at 2.99 and 3.36 Å"}, "shortest_distances_of_other_pairs_Å": {"K–C": 3.51, "K–Tm": 3.58, "K–P": 3.73}, "lowest_mixture_of_other_formulas": [{"formula": "K3Tm(PO4)2", "space_group": "P2_1/m", "share_of_atoms": 0.583, "formation_energy_eV_per_atom": -2.839, "structure_is_from": "the Materials Project"}, {"formula": "KTm(CO3)2", "space_group": "C2/c", "share_of_atoms": 0.417, "formation_energy_eV_per_atom": -2.345, "structure_is_from": "the Materials Project"}], "energy_above_that_mixture_meV_per_atom": 46}, "structure": {"cell": {"a": 5.647, "b": 6.994, "c": 9.961, "beta": 89.9}, "sites": [["K", "4f", 0.2558, 0.0197, 0.2185], ["Tm", "2e", 0.2067, 0.25, 0.6253], ["C", "2e", 0.2588, 0.25, 0.8932], ["P", "2e", 0.7144, 0.25, 0.4344], ["O", "2e", 0.0504, 0.25, 0.8374], ["O", "2e", 0.2916, 0.25, 0.0167], ["O", "2e", 0.4352, 0.25, 0.8065], ["O", "2e", 0.4405, 0.25, 0.4491], ["O", "2e", 0.8284, 0.25, 0.5759], ["O", "4f", 0.2071, 0.5683, 0.6406]], "relaxed_in": "r²SCAN", "before_relaxation": {"source": "a calculated one from the Materials Project", "space_group": "P2_1/m", "cell": {"a": 5.822, "b": 7.073, "c": 9.951, "beta": 91.78}, "sites": [["K", "4f", 0.2472, 0.0128, 0.2243], ["Tm", "2e", 0.2209, 0.25, 0.6341], ["C", "2e", 0.2711, 0.25, 0.9056], ["P", "2e", 0.7124, 0.25, 0.4315], ["O", "2e", 0.0665, 0.25, 0.8447], ["O", "2e", 0.3017, 0.25, 0.0314], ["O", "2e", 0.4449, 0.25, 0.8219], ["O", "2e", 0.4513, 0.25, 0.465], ["O", "2e", 0.8589, 0.25, 0.5664], ["O", "4f", 0.2336, 0.5683, 0.6487]]}}, "notes_on_the_results": {"notes": ["DFT reaches this structure both by itself and after a learned potential has taken the relaxation's first steps. No distortion of lower symmetry was looked for, except any that an order of spins or orbitals brings, so the crystal may be unstable against one.", "Through its 6 O, Tm shares an edge with 1 C, and corners with 4 P. Through its 3 O, C shares an edge with 1 Tm. Through its 4 O, P shares corners with 4 Tm. That count leaves out K.", "The formation energy is relative to bcc K, hcp Tm (taken without spin, though weak 5d moments would lower that metal by about 25 meV per atom in r²SCAN with 4f frozen), graphite, black P (measured enthalpies usually start from red P or else from white P, which lies higher) and O₂ molecules.", "No moments survive from a start with parallel spins.", "The band gap is indirect, from the zone-boundary point k = (0.5, 0, 0) to Γ. The least direct gap lies at Γ. Here k is in the reciprocal axes of the conventional cell."]}, "run_times": {"relaxation_and_ground_state": ["The learned potential PET-OMat, first guess at the structure, which DFT may not use (24 atoms): 13 s on 4 vCPUs (Intel Xeon).", "Our DFT code, r²SCAN single point, 2 runs (24 atoms, 24 k-points, spin-polarised): 44 to 47 s each on 4 vCPUs (Intel Xeon).", "Our DFT code, r²SCAN single point (24 atoms, 96 k-points): 16 s on 16 vCPUs (Intel Xeon).", "Our DFT code, r²SCAN relaxation, 2 runs (24 atoms, 6 steps): 8 s (24 k-points) and 17 s (18 k-points) on 16 vCPUs.", "Our DFT code, r²SCAN single point with band energies (24 atoms, 24 k-points, bands at 70 k-points): 9 s on 16 vCPUs (AMD EPYC).", "Our DFT code, r²SCAN single point with band energies (24 atoms, 24 k-points, bands at 10 k-points): 31 s on 4 vCPUs (Intel Xeon).", "Together these used 22 vCPU-minutes."]}}